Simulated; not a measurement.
{"formula": "Y2MgCo2", "space_group": "Cmmm", "property": "orbital make-up of the electronic states", "method": {"name": "r²SCAN, with Löwdin's projections of the states", "program": "our DFT code", "known_error": "In our tests on 61 crystals, our DFT code and VASP agreed within 0.05 eV on a centre and 1 point on a share nine times in ten, but another choice of orbitals often changes a share by 10 to 60% of itself, and typically moves a centre by 0.1 eV, or by 0.3 for an early metal's d and 0.7 for a metal's p."}, "notes": ["Our DFT code projects the states on free atoms' orbitals, made orthogonal by Löwdin's method, and our own script averages over energy, so counts and shares are approximate.", "A shell's centre is the mean energy of the middle 80% of its filled states, over all its element's atoms, and its marks are the means around their 10% and 90% points. Its count includes its share of the bonds, so a formally empty shell has one too.", "Energies are from the Fermi level, and states are counted down to −12 eV, or −17 for Y 4d. A shell may have gaps between its marks, so its centre is a mean and needn't be a level. Weight in a distant band can pull a mark far out, and the centre too.", "Densities of states are of both spins, and are converged to about 5%, except beside narrow peaks and in dips. Those at the Fermi level are averaged over about 0.1 eV, so beside a steep edge they take in its tail.", "The rest of the states lies in shells that aren't named, such as most elements' outer s, or in no orbital, as between the atoms. Most metals' empty p shells aren't projected on, so their neighbours' counts and shares take in part of that weight.", "The d shell of Y is wide enough to take in part of the neighbours' states, so its weight in the filled states and at the Fermi level can be too high.", "The remaining notes are on the crystal's structure and ground state.", "r²SCAN puts the magnetic metals Cr, Fe and Co too low in energy beside many of their compounds, so one that has been made can seem unstable, most of all where that element is among its competing phases.", "r²SCAN can give a metal moments that are too large, or that the real one lacks, and can choose the wrong order."], "values": {"filled_shells": {"Y 4d": {"electrons_per_atom": 2.3, "centre_eV": -1.7, "lower_mark_eV": -3.5, "upper_mark_eV": -0.3}, "Co 3d": {"electrons_per_atom": 7.9, "centre_eV": -2.15, "lower_mark_eV": -3.7, "upper_mark_eV": -0.8}}, "states_at_the_fermi_level_per_eV_per_atom": 0.65, "mean_states_per_eV_per_atom_in_ranges_from_the_fermi_level": {"−1.5 to 0 eV": 1.02, "−0.3 to 0 eV": 0.76, "0 to 0.3 eV": 0.47, "0 to 1.5 eV": 0.84}, "shares_at_the_fermi_level_percent": {"Y 4d": 49, "Co 3d": 22, "the rest": 29}, "states_at_the_fermi_level_per_eV_per_atom_of_its_element": {"Y 4d": 0.79, "Co 3d": 0.35}}, "structure": {"cell": {"a": 3.845, "b": 14.273, "c": 3.96}, "sites": [["Y", "4i", 0, 0.1408, 0], ["Mg", "2c", 0.5, 0, 0.5], ["Co", "4j", 0, 0.2889, 0.5]], "relaxed_in": "r²SCAN", "starting_structure": "a guess, made by putting other elements into another crystal's structure, and relaxing or resizing it with learned potentials"}, "ground_state": {"method": "r²SCAN", "program": "our DFT code", "energy_above_hull_meV_per_atom": 4, "magnetic_order": "antiferromagnetic"}, "notes_on_the_results": {"notes": ["Within 1.5 eV of the Fermi level the density of states, per eV and atom and averaged over about 0.1 eV, is highest (1.48) at the lower end of that range. Within 1.5 eV of the Fermi level it is lowest (0.43) at +0.20 eV."]}, "run_times": {"this_property": ["Our DFT code, r²SCAN single point with density of states (10 atoms, 500 k-points, 2,916-point k-mesh for the density of states, spin-polarised): 68 s on 16 vCPUs (AMD EPYC)."]}}